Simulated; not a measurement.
{"formula": "YPtAl4", "space_group": "Cmcm", "property": "orbital make-up of the electronic states", "method": {"name": "r²SCAN, with Löwdin's projections of the states", "program": "our DFT code", "known_error": "In our tests on 61 crystals, our DFT code and VASP agreed within 0.05 eV on a centre and 1 point on a share nine times in ten, but another choice of orbitals often changes a share by 10 to 60% of itself, and typically moves a centre by 0.1 eV, or by 0.3 for an early metal's d and 0.7 for a metal's p."}, "notes": ["Our DFT code projects the states on free atoms' orbitals, made orthogonal by Löwdin's method, and our own script averages over energy, so counts and shares are approximate.", "A shell's centre is the mean energy of the middle 80% of its filled states, over all its element's atoms, and its marks are the means around their 10% and 90% points. Its count includes its share of the bonds, so a formally empty shell has one too.", "Energies are from the Fermi level, and states are counted down to −12 eV, or −17 for Y 4d and Al 3p. A shell may have gaps between its marks, so its centre is a mean and needn't be a level. Weight in a distant band can pull a mark far out, and the centre too.", "Densities of states are of both spins, and are converged to about 5%, except beside narrow peaks and in dips. Those at the Fermi level are averaged over about 0.1 eV, so beside a steep edge they take in its tail.", "The rest of the states lies in shells that aren't named, such as most elements' outer s, or in no orbital, as between the atoms. Most metals' empty p shells aren't projected on, so their neighbours' counts and shares take in part of that weight.", "The d shell of Y is wide enough to take in part of the neighbours' states, so its weight in the filled states and at the Fermi level can be too high.", "These states are calculated without spin–orbit coupling, which would split Pt 5d."], "structure": {"cell": {"a": 4.174, "b": 15.565, "c": 6.773}, "sites": [["Y", "4c", 0, 0.3807, 0.25], ["Pt", "4c", 0, 0.7249, 0.25], ["Al", "4a", 0, 0, 0], ["Al", "4c", 0, 0.569, 0.25], ["Al", "8f", 0, 0.1836, 0.0525]], "relaxed_in": "r²SCAN", "starting_structure": "a calculated one from the Alexandria database"}, "values": {"filled_shells": {"Y 4d": {"electrons_per_atom": 2.3, "centre_eV": -2.55, "lower_mark_eV": -6.4, "upper_mark_eV": -0.5}, "Pt 5d": {"electrons_per_atom": 9.0, "centre_eV": -4.82, "lower_mark_eV": -6.3, "upper_mark_eV": -2.9}, "Al 3p": {"electrons_per_atom": 2.1, "centre_eV": -3.66, "lower_mark_eV": -7.7, "upper_mark_eV": -0.9}}, "states_at_the_fermi_level_per_eV_per_atom": 0.31, "mean_states_per_eV_per_atom_in_ranges_from_the_fermi_level": {"−1.5 to 0 eV": 0.35, "−0.3 to 0 eV": 0.31, "0 to 0.3 eV": 0.27, "0 to 1.5 eV": 0.35}, "shares_at_the_fermi_level_percent": {"Al 3p": 47, "Y 4d": 29, "Pt 5d": 7, "the rest": 17}, "states_at_the_fermi_level_per_eV_per_atom_of_its_element": {"Y 4d": 0.55, "Pt 5d": 0.14, "Al 3p": 0.22}}, "ground_state": {"method": "r²SCAN", "program": "our DFT code", "energy_above_hull_meV_per_atom": 60, "magnetic_order": "none"}, "notes_on_the_results": {"notes": ["Within 1.5 eV of the Fermi level the density of states, per eV and atom and averaged over about 0.1 eV, is highest (0.58) at +1.30 eV. Within 1.5 eV of the Fermi level it is lowest (0.20) at +0.40 eV."]}, "run_times": {"this_property": ["Our DFT code, r²SCAN single point with density of states (12 atoms, 486 k-points, 2,560-point k-mesh for the density of states): 35 s on 16 vCPUs (AMD EPYC)."]}}